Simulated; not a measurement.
{"formula": "CsAgMnCl4", "space_group": "P2_1/m", "property": "band gap", "method": {"name": "HSE06, without phonons or spin–orbit coupling", "program": "dft"}, "notes": ["Excitations within a partly filled d shell can absorb light far below this gap.", "Coordinates of k are in the reciprocal axes of the conventional cell.", "The remaining notes are on the crystal's structure and ground state.", "r²SCAN+U+rVV10 can choose the wrong magnetic order, or give one to a crystal that really has none."], "structure": {"cell": {"a": 6.171, "b": 7.1, "c": 9.223, "beta": 103.97}, "sites": [["Cs", "2e", 0.2686, 0.25, 0.4209], ["Ag", "2e", 0.633, 0.25, 0.983], ["Mn", "2e", 0.1361, 0.25, 0.8171], ["Cl", "2e", 0.0602, 0.25, 0.0528], ["Cl", "2e", 0.8315, 0.25, 0.608], ["Cl", "4f", 0.3843, -0.0001, 0.7884]], "relaxed_in": "r²SCAN+U+rVV10 (U = 1.7 eV on Mn)", "starting_structure": "a calculated one from the Alexandria database"}, "values": {"band_gap_eV": 4.44, "gap_type": "direct", "valence_top_at": "Γ", "conduction_bottom_at": "Γ", "least_direct_gap_eV": 4.44, "sizes_of_the_largest_moments_within_atomic_spheres_μB": {"Mn": 4.3}}, "ground_state": {"method": "r²SCAN+U+rVV10", "program": "dft", "energy_above_hull_meV_per_atom": 78, "band_gap_eV": 3.49, "magnetic_order": "antiferromagnetic"}, "notes_on_the_results": {"notes": ["The valence bands are as high at the zone-boundary point k = (0, 0, 0.5), to within 0.01 eV."], "on_the_method": {"known_error": "We have no test on such salts of divalent manganese, and in our tests on ten ionic halides without moments, to which it gave 4 to 6 eV, HSE06 was 1.1 to 2.6 eV narrower than the measured band gap."}}, "run_times": {"this_property": ["HSE06 single point with band energies (14 atoms, 18 k-points, bands at 6 k-points, spin-polarised): 66 s on 16 vCPUs (Intel Xeon)."]}}